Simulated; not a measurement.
{"material": "P4/mbm YB₄(001) on P4₁32 Ta₃Al₂C(100)", "family": "joints between two conductors", "design": {"substrate": "Ta3Al2C", "film": "YB4", "fit": 1}, "method": "One abrupt interface between two stoichiometric slabs in vacuum, at 0 K, with the film strained to the substrate. Indices are on the axes of each space group's standard setting. Each crystal was relaxed beforehand in r²SCAN+rVV10 in VASP. The learned potential PET-MAD ranked its faces and endings, and with D3 chose the arrangement, and but for magnetic metals and some other magnets set the film's thinning and inner displacements and each slab's far face, which DFT holds as they are. r²SCAN+rVV10 in our DFT code (PAW, 480 eV, dipole correction) relaxed up to 6 Å on each side of the interface, and the same atoms of each slab alone, for up to three pairs of endings. The values are those of the pair with the highest work of separation less the cost of its two cuts, which is the potential's less what the bare slabs gain in DFT.", "check_against_measurements": {"summary": "The works were compared with published values for 30 pairs. The 6 pairs of solid elements, whose values rest on estimated surface energies, were 0.27 J/m² off (root mean square), but the 24 of a metal on a carbide, nitride or boride, mostly measured as liquid drops and then raised by 28% (the median by which the solid metals' calculated surface energies exceed their liquids' measured surface tensions), were 1.3 J/m² too high on average, and their differences hardly beat predicting none (1.15 against 1.26 J/m²). The work functions of 41 faces, nearly all of elements, were 0.31 eV off, and 0.11 eV too low on average. Works between other compounds, and the distance, are unchecked. About a fifth of the library was added after this comparison: most of its magnets, ordered alloys and semimetals, every crystal of over 24 atoms, and those with Pr, Nd or a noble gas.", "properties": {"work of separation": {"bar": "missed, with an error in a change of 1.18 J/m², against a bar of 0.45 and 1.44 for predicting no change", "least_change_taken_as_resolved": "1.45 J/m²"}, "contact potential": {"bar": "missed, with an error in a change of 0.41 eV, against a bar of 0.30 and 0.82 for predicting no change", "least_change_taken_as_resolved": "0.45 eV"}}}, "warnings": ["Nothing tests how far the two crystals would react in time, or whether this interface could be grown. Other faces, endings or oxygen contents can give very different values."], "caution": "Some of these results are doubtful; see the notes after them.", "substrate": {"formula": "Ta3Al2C", "space_group": "P4_132", "lattice_lengths_A": [7.043, 7.043, 7.043], "face": "(100)", "cells_in_the_ending": 1, "outer_planes_before_relaxing": "TaC, TaAl at 0.5 Å, TaAl at 1.3 Å, TaC at 1.8 Å", "on_the_relaxed_bare_face": "each element's outermost atom lies at a depth of 0.0 Å for C, 0.0 Å for Ta and 0.1 Å for Al", "bare_work_function_eV": 4.31}, "film": {"formula": "YB4", "space_group": "P4/mbm", "lattice_lengths_A": [7.096, 7.096, 4.013], "face": "(001)", "cells_in_the_ending": 1, "outer_planes_before_relaxing": "B₂, B₁₂ at 1.2 Å, B₂ at 2.4 Å", "on_the_relaxed_bare_face": "each element's outermost atom lies at a depth of 0.0 Å for B and 2.9 Å for Y", "note": "The lattice lengths are the unstrained crystal's, and the bare levels the strained film's.", "bare_work_function_eV": 4.63}, "fit": "1 cell of YB₄(001) on 1 of Ta₃Al₂C(100), with [010] along [010], in 49.6 Å² and 102 atoms; the film is strained by −0.7% and −0.7% in the plane and +0.5% along its normal", "values": {"work_of_separation_J_per_m2": 4.02, "shortest_distance_across_A": 1.63, "contact_potential_eV": 0.31}, "standard_errors": {"work_of_separation_J_per_m2": 0.01, "contact_potential_eV": 0.02, "shortest_distance_across_A": 0.04}, "definitions": {"work_of_separation_J_per_m2": "The energy to part the interface into two relaxed slabs, with the film still strained.", "shortest_distance_across_A": "The shortest distance between an atom of the substrate and one of the film.", "contact_potential_eV": "The film's work function less the substrate's, on the bare faces that join.", "standard_errors": "Rough allowances for tied endings, a field in a slab, charge in r²SCAN's bands or a semimetal's gap on the k-mesh. They aren't statistical, and leave out the method's own error."}, "search": ["the learned potential PET-MAD, with D3's dispersion, relaxed 120 placings of 9 pairs of endings, and has a work of separation of 4.55 J/m² for this one", "Ta₃Al₂C ends, before relaxing and in one cell of its face, in TaC, TaAl at 0.5 Å, TaAl at 1.3 Å, TaC at 1.8 Å", "YB₄ ends, before relaxing and in one cell of its face, in B₂, B₁₂ at 1.2 Å, B₂ at 2.4 Å"], "other_endings": ["in the same DFT with Ta₃Al₂C ending in TaAl, TaAl at 0.9 Å, TaC at 1.4 Å, TaAl at 1.8 Å, which ranks 0.03 J/m² behind: contact potential +0.36 eV and work of separation 3.99 J/m², with a bare work function of 4.27 eV for Ta₃Al₂C and B–C nearest across (its joined cell's furthest atom, of Ta, moved 0.55 Å)", "in the same DFT with Ta₃Al₂C ending in TaAl, TaC at 0.6 Å, TaAl at 1.0 Å, TaAl at 1.8 Å, which ranks 0.23 J/m² behind: contact potential +0.54 eV and work of separation 3.83 J/m², with a bare work function of 4.09 eV for Ta₃Al₂C and B–C nearest across (its joined cell's furthest atom, of Ta, moved 0.43 Å)", "another pair of endings ties with the first, in this ranking or in the potential's alone, so its values could have come first"], "bonding": "shortest distance across 1.63 Å (B–C, the film's atom first); contacts within 1.17 times their covalent radii and 0.7 Å of both atoms' shortest: B–C 2.0 per nm² at 1.63 Å, B–Al 8.1 per nm² at 2.14–2.22 Å, B–Ta 34.3 per nm² at 2.32–2.94 Å", "structure": {"cell_A": [[7.043, 0.0, 0.0], [0.0, 7.043, 0.0], [0.0, 0.0, 38.4]], "symbols": "Al Ta Ta Al Ta C Al Ta Ta Al Ta C Al Ta Ta Al Ta C Al Ta Ta Al Ta C Al Ta Ta Al Ta C Al Ta Ta Al Ta C Al Ta Ta Al Ta C Y Y Y Y B B B B B B B B B B B B B B B B Y Y Y Y B B B B B B B B B B B B B B B B Y Y Y Y B B B B B B B B B B B B B B B B", "substrate_atoms": 42, "positions_from_the_learned_potential_A": [[2.22, 2.06, 7.67], [6.82, 0.9, 7.95], [0.29, 4.33, 8.48], [4.82, 5.96, 8.47], [2.03, 6.68, 9.14], [6.14, 2.66, 8.9], [3.03, 4.02, 9.26], [4.41, 1.5, 9.54], [0.87, 2.08, 10.24], [6.54, 6.52, 10.32], [5.62, 3.84, 10.72], [2.65, 0.89, 10.75], [1.28, 4.76, 11.11], [3.84, 6.16, 11.3], [3.21, 2.64, 11.94], [5.78, 1.26, 12.11], [1.45, 0.31, 12.52], [4.41, 4.4, 12.5], [0.5, 3.03, 12.9], [6.16, 5.6, 13.06], [2.64, 4.96, 13.7], [4.02, 0.49, 13.88], [4.95, 3.21, 14.29], [0.87, 6.16, 14.26], [2.25, 2.23, 14.64], [6.71, 0.88, 14.82], [0.32, 4.38, 15.42], [4.79, 5.8, 15.61], [2.08, 6.75, 15.99], [6.18, 2.62, 16.02], [3.02, 4.0, 16.37], [4.39, 1.41, 16.59], [0.9, 2.05, 17.22], [6.45, 6.58, 17.38], [5.56, 3.82, 17.74], [2.62, 0.83, 17.83], [1.11, 4.85, 17.92], [3.95, 6.38, 18.67], [3.22, 2.43, 19.17], [5.91, 1.41, 19.05], [1.26, 0.1, 19.44], [3.63, 4.36, 18.45], [2.16, 3.78, 30.73], [4.76, 1.18, 30.72], [5.68, 4.69, 30.72], [1.24, 0.25, 30.72], [6.99, 2.47, 30.23], [3.46, 5.99, 30.23], [0.57, 5.37, 28.91], [6.36, 6.62, 28.91], [4.09, 3.1, 28.91], [2.84, 1.85, 28.91], [5.76, 2.74, 28.92], [1.17, 2.2, 28.92], [6.71, 1.24, 28.92], [0.22, 3.7, 28.92], [4.69, 6.27, 28.92], [2.24, 5.72, 28.92], [3.74, 4.77, 28.92], [3.19, 0.18, 28.92], [6.99, 2.47, 27.71], [3.46, 5.99, 27.71], [2.18, 3.76, 26.92], [4.75, 1.18, 26.92], [5.7, 4.71, 26.92], [1.23, 0.23, 26.92], [6.99, 2.47, 26.1], [3.46, 5.99, 26.1], [0.56, 5.38, 24.96], [6.37, 6.61, 24.95], [4.08, 3.08, 24.97], [2.85, 1.85, 24.97], [5.75, 2.73, 24.9], [1.18, 2.21, 24.91], [6.72, 1.24, 24.9], [0.2, 3.71, 24.9], [4.71, 6.25, 24.91], [2.23, 5.73, 24.91], [3.73, 4.75, 24.92], [3.2, 0.18, 24.91], [6.98, 2.49, 23.68], [3.47, 5.98, 23.7], [2.12, 3.79, 22.95], [4.8, 1.13, 22.92], [5.64, 4.63, 22.82], [1.28, 0.27, 22.91], [6.98, 2.49, 22.01], [3.48, 5.99, 22.07], [0.5, 5.39, 21.16], [6.36, 6.58, 21.04], [4.06, 3.05, 21.32], [2.85, 1.84, 21.38], [5.67, 2.69, 20.83], [1.24, 2.21, 20.84], [6.75, 1.19, 20.96], [0.1, 3.73, 20.79], [4.69, 6.23, 20.88], [2.18, 5.7, 21.0], [3.7, 4.7, 20.91], [3.23, 0.22, 20.88], [1.08, 3.33, 19.41], [2.48, 4.67, 19.54]], "relaxed_positions_A": [[2.22, 2.06, 7.67], [6.82, 0.9, 7.95], [0.29, 4.33, 8.48], [4.82, 5.96, 8.47], [2.03, 6.68, 9.14], [6.14, 2.66, 8.9], [3.03, 4.02, 9.26], [4.41, 1.5, 9.54], [0.87, 2.08, 10.24], [6.54, 6.52, 10.32], [5.62, 3.84, 10.72], [2.65, 0.89, 10.75], [1.28, 4.76, 11.11], [3.84, 6.16, 11.3], [3.21, 2.64, 11.94], [5.78, 1.26, 12.11], [1.45, 0.31, 12.52], [4.41, 4.4, 12.5], [0.5, 3.03, 12.9], [6.16, 5.6, 13.06], [2.64, 4.96, 13.7], [4.02, 0.49, 13.88], [4.95, 3.22, 14.3], [0.88, 6.16, 14.27], [2.25, 2.23, 14.64], [6.71, 0.86, 14.85], [0.33, 4.39, 15.43], [4.77, 5.78, 15.62], [2.06, 6.75, 16.03], [6.18, 2.61, 16.03], [3.0, 3.96, 16.38], [4.39, 1.4, 16.6], [0.9, 2.08, 17.25], [6.45, 6.58, 17.41], [5.53, 3.83, 17.65], [2.6, 0.82, 17.86], [1.12, 4.84, 17.94], [3.92, 6.37, 18.69], [3.23, 2.47, 19.11], [5.89, 1.53, 19.04], [1.25, 0.15, 19.54], [3.6, 4.37, 18.4], [2.15, 3.77, 30.78], [4.75, 1.17, 30.77], [5.67, 4.68, 30.77], [1.23, 0.24, 30.77], [6.97, 2.46, 30.28], [3.45, 5.98, 30.28], [0.55, 5.36, 28.96], [6.35, 6.61, 28.96], [4.08, 3.09, 28.96], [2.83, 1.84, 28.96], [5.75, 2.74, 28.97], [1.16, 2.19, 28.97], [6.7, 1.23, 28.97], [0.2, 3.69, 28.97], [4.68, 6.26, 28.97], [2.22, 5.71, 28.97], [3.72, 4.76, 28.97], [3.18, 0.17, 28.97], [6.97, 2.46, 27.76], [3.45, 5.98, 27.76], [2.17, 3.75, 26.97], [4.74, 1.18, 26.97], [5.68, 4.7, 26.97], [1.21, 0.22, 26.97], [6.97, 2.46, 26.15], [3.45, 5.99, 26.15], [0.54, 5.37, 24.98], [6.36, 6.59, 24.97], [4.06, 3.07, 24.98], [2.84, 1.85, 24.99], [5.73, 2.73, 24.95], [1.17, 2.19, 24.95], [6.71, 1.22, 24.95], [0.19, 3.7, 24.95], [4.7, 6.24, 24.96], [2.21, 5.72, 24.95], [3.72, 4.75, 24.95], [3.19, 0.18, 24.96], [6.97, 2.47, 23.73], [3.47, 5.99, 23.74], [2.12, 3.77, 23.01], [4.77, 1.14, 22.98], [5.66, 4.66, 22.91], [1.25, 0.25, 22.98], [6.96, 2.49, 22.07], [3.51, 6.0, 22.1], [0.53, 5.38, 21.2], [6.39, 6.56, 21.09], [4.04, 3.05, 21.31], [2.82, 1.83, 21.34], [5.65, 2.69, 20.91], [1.19, 2.21, 20.92], [6.73, 1.19, 21.0], [0.12, 3.72, 20.86], [4.72, 6.22, 20.91], [2.21, 5.7, 21.03], [3.71, 4.7, 20.96], [3.23, 0.21, 20.92], [1.08, 3.33, 19.46], [2.51, 4.64, 19.58]], "largest_force_eV_per_A": 0.072}, "notes_on_the_results": {"warnings": ["The joined cell has rearranged, moving an atom of C in Ta₃Al₂C by 1.4 Å and an atom of B in YB₄ by 1.6 Å, and another search could end elsewhere."]}, "run_times": ["structure search with the learned potential PET-MAD and D3 (102 atoms): 685 s on 16 vCPUs (AMD EPYC).", "r²SCAN+rVV10 relaxation of a slab in our DFT code, 6 runs (42 to 102 atoms): 32 to 142 s each on 16 vCPUs (AMD EPYC).", "r²SCAN+rVV10 single point of a slab in our DFT code, 6 runs (42 to 102 atoms): 29 to 285 s each on 16 vCPUs (AMD EPYC, Intel Xeon).", "r²SCAN+rVV10 relaxation of a slab in our DFT code (60 atoms): 86 s on 16 vCPUs (AMD EPYC).", "r²SCAN+rVV10 single point of a slab in our DFT code (60 atoms): 124 s on 16 vCPUs (AMD EPYC)."]}